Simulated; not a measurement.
{"material": "CrB₂ on 3C-SiC(001)", "family": "contacts to silicon carbide", "design": {"semiconductor": "3C-SiC", "face": "(001)", "contact": "CrB2"}, "name": "CrB₂ on 3C-SiC(001)", "semiconductor": "3C-SiC", "semiconductor_face": "(001)", "contact": "CrB2", "contact_structure": "AlB₂ type", "contact_space_group": "P6/mmm", "spin": "parallel moments", "terminating_element": null, "segregated_element": null, "method": "Periodic cells of alternating semiconductor and contact, each with two interfaces and its own orientation of the contact, which takes the strain. The learned potential PET-MAD chose each cell's endings and arrangement. Our DFT code then relaxed all but the semiconductor's middle in r²SCAN (PAW, 480 eV). A barrier joins r²SCAN's Fermi level to the bulk's HSE06 band edges through the electrostatic potential in that middle, with spin–orbit coupling in the valence edge. It and the interface energy are means of the cell's two interfaces. The interface energy is against the bulk semiconductor and the strained contact, whose strain energy is the learned potential's, at the chemical potentials given, which are in the middle of any range that is left free, and against the pure element for any added atoms. That with no reservoir has each cell at the potentials that favour it least, of those that the two crystals allow. A relaxation has settled once its forces are under 0.12 eV/Å and the next step promises under 0.03 eV, or once they are under 0.35 eV/Å and two steps have gained under 0.03 eV.", "check_against_measurements": {"summary": "This method failed its comparison with measurements on such contacts. Against 8 published barriers of cleanly laid or reacted contacts on bare 6H-SiC, it was 0.39 eV off (root mean square), and 0.18 eV too high on average. Seven more, on oxygen-covered 3C-SiC, were 0.71 eV too low. Over all 15, the difference between two contacts was 0.51 eV off, which is worse than the 0.41 eV of predicting none, and had the right sign in only 12 of 23 pairs that differ by 0.2 eV or more. Most compounds, and interface energies, are unchecked. The calculated gaps are 0.11 to 0.14 eV under the measured ones in Hara's thesis (Kyoto University). So these values are this method's, and aren't known to be a real contact's.", "properties": {}}, "notes": ["with one cell, the barrier is that of the arrangement found, and another search could give a different one", "every interface is clean and at 0 K; the search lets the outer 3 to 4 Å of each crystal mix, which for a reactive metal can take up most or all of the contact, as that may be only 11 Å thick", "the search is short and can miss the lowest arrangement, and the barriers have no image lowering or band bending", "the k-mesh is shifted to leave out the zone's centre, so states at a band's very edge aren't sampled; a negative barrier means that the Fermi level lies in the band, and its size is rough", "VASP supplied the band edges' small steps from the k-mesh to the true extrema, and the spin–orbit shift", "the learned potential has no spin; in r²SCAN the moments were set parallel and no other order was tried, though the real crystal may be antiferromagnetic or nonmagnetic"], "caution": "Some of these results are doubtful; see the notes after them.", "electron_barrier_eV": 1.17, "hole_barrier_eV": 1.05, "hse06_band_gap_eV": 2.22, "interface_energy_J_per_m2": 1.8, "interface_energy_with_no_reservoir_J_per_m2": 2.65, "values_are": "means over the cells", "cells_without_a_result": 0, "barrier_standard_error_eV": 0.27, "barrier_standard_error_is": "from the 0.27 eV by which such a contact's cells usually scatter", "chemical_potentials_against_the_elements_eV": {"Si": -0.36, "C": -0.36, "Cr": -0.64, "B": -0.32}, "cells": [{"contact_face": "(10-10)", "contact_strains_percent": [3.3, 0.8], "area_angstrom2": 37.9, "formula": "C40B40Cr24Si44", "electron_barrier_eV": 1.17, "hole_barrier_eV": 1.05, "interface_energy_J_per_m2": 1.8, "rough_electron_barriers_at_the_semiconductors_upper_and_lower_faces_from_the_field_in_its_middle_eV": [1.06, 1.28], "k_mesh": [4, 4, 1], "largest_force_eV_per_angstrom": 0.25, "relaxation_settled": false, "thickest_mixed_layer_angstrom": 0.0, "contact_atoms": 64, "contact_atoms_over_3.6_angstrom_from_the_semiconductors": 44, "structure_from_the_learned_potential": {"lattice_angstrom": [[6.157, 0.0, 0.0], [0.0, 6.157, 0.0], [3.124, -1.545, 37.818]], "species": ["Cr", "Cr", "Cr", "Cr", "B", "B", "B", "B", "B", "B", "B", "B", "Cr", "Cr", "Cr", "Cr", "Si", "Si", "Si", "Si", "C", "C", "C", "C", "Si", "Si", "Si", "Si", "C", "C", "C", "C", "Si", "Si", "Si", "Si", "C", "C", "C", "C", "Si", "Si", "Si", "Si", "C", "C", "C", "C", "Si", "Si", "Si", "Si", "C", "C", "C", "C", "Si", "Si", "Si", "Si", "C", "C", "C", "C", "Si", "Si", "Si", "Si", "C", "C", "C", "C", "Si", "Si", "Si", "Si", "C", "C", "C", "C", "Si", "Si", "Si", "Si", "C", "C", "C", "C", "Si", "Si", "Si", "Si", "C", "C", "C", "C", "Si", "Si", "Si", "Si", "Cr", "Cr", "Cr", "Cr", "B", "B", "B", "B", "B", "B", "B", "B", "Cr", "Cr", "Cr", "Cr", "B", "B", "B", "B", "B", "B", "B", "B", "Cr", "Cr", "Cr", "Cr", "B", "B", "B", "B", "B", "B", "B", "B", "Cr", "Cr", "Cr", "Cr", "B", "B", "B", "B", "B", "B", "B", "B"], "cartesian_positions_angstrom": [[1.554, 4.682, -14.634], [4.629, 1.488, -14.633], [1.524, 1.608, -14.633], [4.605, 4.549, -14.633], [6.152, 6.16, -13.681], [3.073, 6.163, -13.681], [6.15, 3.082, -13.681], [3.071, 3.082, -13.682], [4.614, 6.157, -12.733], [1.535, 6.165, -12.733], [1.534, 3.086, -12.734], [4.612, 3.078, -12.734], [6.155, 4.621, -12.288], [3.076, 1.544, -12.288], [6.155, 1.543, -12.287], [3.076, 4.622, -12.288], [4.621, 1.545, -10.368], [1.543, 4.622, -10.369], [4.62, 4.624, -10.369], [1.541, 1.544, -10.368], [4.617, 3.084, -9.255], [4.617, 0.005, -9.255], [1.539, 3.083, -9.255], [1.54, 0.004, -9.255], [-0.001, 3.083, -8.178], [0.0, 0.005, -8.178], [3.078, 3.083, -8.178], [3.078, 0.004, -8.177], [0.001, 1.543, -7.078], [-0.0, 4.622, -7.08], [3.079, 1.544, -7.08], [3.078, 4.621, -7.079], [4.618, 1.541, -5.994], [4.618, 4.62, -5.994], [1.54, 4.621, -5.994], [1.54, 1.542, -5.994], [1.539, 0.002, -4.896], [1.539, 3.081, -4.897], [4.618, 0.002, -4.896], [4.618, 3.08, -4.897], [3.079, 3.079, -3.81], [3.079, 0.0, -3.81], [6.157, 3.079, -3.81], [6.157, 0.0, -3.81], [3.079, 4.618, -2.721], [3.079, 1.539, -2.721], [6.157, 4.618, -2.721], [6.157, 1.539, -2.721], [4.618, 1.539, -1.633], [4.618, 4.618, -1.633], [1.539, 1.539, -1.633], [1.539, 4.618, -1.633], [4.618, 3.079, -0.544], [4.618, 0.0, -0.544], [1.539, 3.079, -0.544], [1.539, 0.0, -0.544], [0.0, 0.0, 0.544], [0.0, 3.079, 0.544], [3.079, 0.0, 0.544], [3.079, 3.079, 0.544], [0.0, 1.539, 1.633], [0.0, 4.618, 1.633], [3.079, 1.539, 1.633], [3.079, 4.618, 1.633], [1.539, 4.618, 2.721], [1.539, 1.539, 2.721], [4.618, 4.618, 2.721], [4.618, 1.539, 2.721], [1.539, 0.0, 3.81], [1.539, 3.079, 3.81], [4.618, 0.0, 3.81], [4.618, 3.079, 3.81], [3.079, 3.077, 4.903], [3.079, -0.002, 4.903], [6.158, 3.077, 4.903], [6.158, -0.002, 4.902], [3.079, 1.538, 5.99], [3.079, 4.615, 5.99], [6.157, 4.616, 5.99], [6.157, 1.537, 5.99], [4.618, 4.614, 7.085], [1.54, 1.535, 7.085], [1.54, 4.614, 7.085], [4.618, 1.535, 7.086], [1.538, -0.005, 8.172], [4.618, -0.005, 8.172], [4.617, 3.074, 8.172], [1.539, 3.074, 8.171], [6.157, 6.151, 9.269], [3.079, 3.073, 9.27], [3.078, 6.151, 9.268], [0.0, 3.073, 9.268], [3.079, 4.612, 10.347], [3.079, 1.533, 10.346], [6.157, 4.612, 10.346], [6.158, 1.534, 10.345], [1.54, 4.614, 11.46], [4.618, 1.535, 11.46], [4.618, 4.614, 11.46], [1.54, 1.536, 11.46], [4.615, 6.15, 13.41], [1.536, 3.073, 13.41], [4.615, 3.071, 13.41], [1.536, 6.152, 13.41], [3.075, 1.537, 13.877], [6.154, 1.527, 13.877], [6.154, 4.606, 13.873], [3.075, 4.615, 13.873], [4.616, 1.533, 14.836], [1.536, 1.535, 14.836], [4.615, 4.611, 14.834], [1.536, 4.614, 14.834], [6.144, 6.097, 15.715], [3.07, 0.048, 15.716], [6.148, 3.037, 15.715], [3.069, 3.136, 15.716], [1.538, 4.647, 16.537], [1.538, 1.568, 16.54], [4.616, 4.58, 16.538], [4.617, 1.502, 16.541], [6.158, 4.606, 17.357], [6.158, 1.527, 17.357], [3.079, 4.624, 17.358], [3.079, 1.546, 17.357], [4.61, 2.903, 18.23], [4.613, 5.958, 18.228], [1.535, 3.27, 18.23], [1.532, 6.322, 18.23], [6.171, 4.655, 19.058], [6.171, 1.577, 19.057], [3.092, 4.575, 19.061], [3.091, 1.495, 19.056], [4.637, 4.577, 19.885], [4.639, 1.5, 19.88], [1.562, 4.654, 19.886], [1.556, 1.575, 19.88], [3.113, 2.881, 20.711], [3.118, 5.982, 20.706], [6.199, 3.27, 20.709], [6.19, 6.329, 20.712], [4.652, 4.631, 21.583], [4.652, 1.554, 21.581], [1.576, 4.6, 21.585], [1.569, 1.521, 21.58], [3.117, 4.583, 22.41], [3.114, 1.506, 22.409], [6.196, 4.649, 22.412], [6.192, 1.566, 22.408]]}, "structure_relaxed_in_r2scan": {"lattice_angstrom": [[6.157, 0.0, 0.0], [0.0, 6.157, 0.0], [3.11, -1.543, 38.025]], "species": ["Cr", "Cr", "Cr", "Cr", "B", "B", "B", "B", "B", "B", "B", "B", "Cr", "Cr", "Cr", "Cr", "Si", "Si", "Si", "Si", "C", "C", "C", "C", "Si", "Si", "Si", "Si", "C", "C", "C", "C", "Si", "Si", "Si", "Si", "C", "C", "C", "C", "Si", "Si", "Si", "Si", "C", "C", "C", "C", "Si", "Si", "Si", "Si", "C", "C", "C", "C", "Si", "Si", "Si", "Si", "C", "C", "C", "C", "Si", "Si", "Si", "Si", "C", "C", "C", "C", "Si", "Si", "Si", "Si", "C", "C", "C", "C", "Si", "Si", "Si", "Si", "C", "C", "C", "C", "Si", "Si", "Si", "Si", "C", "C", "C", "C", "Si", "Si", "Si", "Si", "Cr", "Cr", "Cr", "Cr", "B", "B", "B", "B", "B", "B", "B", "B", "Cr", "Cr", "Cr", "Cr", "B", "B", "B", "B", "B", "B", "B", "B", "Cr", "Cr", "Cr", "Cr", "B", "B", "B", "B", "B", "B", "B", "B", "Cr", "Cr", "Cr", "Cr", "B", "B", "B", "B", "B", "B", "B", "B"], "cartesian_positions_angstrom": [[1.539, 4.605, -14.628], [4.616, 1.557, -14.625], [1.546, 1.527, -14.626], [4.624, 4.639, -14.628], [6.154, 6.161, -13.744], [3.076, 6.16, -13.743], [6.148, 3.083, -13.743], [3.07, 3.081, -13.743], [4.615, 6.162, -12.808], [1.537, 6.159, -12.808], [1.532, 3.08, -12.809], [4.611, 3.084, -12.808], [6.155, 4.622, -12.347], [3.076, 1.542, -12.346], [6.155, 1.542, -12.346], [3.076, 4.622, -12.347], [4.618, 1.545, -10.367], [1.54, 4.622, -10.367], [4.618, 4.622, -10.368], [1.539, 1.546, -10.367], [4.616, 3.083, -9.265], [4.619, 0.005, -9.265], [1.537, 3.084, -9.264], [1.541, 0.006, -9.266], [-0.002, 3.085, -8.182], [0.002, 0.006, -8.182], [3.078, 3.085, -8.183], [3.08, 0.006, -8.182], [0.002, 1.546, -7.084], [0.0, 4.624, -7.084], [3.08, 1.547, -7.089], [3.079, 4.624, -7.087], [4.617, 1.54, -5.997], [4.617, 4.621, -5.996], [1.541, 4.622, -5.996], [1.543, 1.541, -5.996], [1.539, 0.004, -4.897], [1.539, 3.082, -4.9], [4.618, 0.003, -4.898], [4.618, 3.08, -4.9], [3.079, 3.079, -3.81], [3.079, 0.0, -3.81], [6.157, 3.079, -3.81], [6.157, 0.0, -3.81], [3.079, 4.618, -2.721], [3.079, 1.539, -2.721], [6.157, 4.618, -2.721], [6.157, 1.539, -2.721], [4.618, 1.539, -1.633], [4.618, 4.618, -1.633], [1.539, 1.539, -1.633], [1.539, 4.618, -1.633], [4.618, 3.079, -0.544], [4.618, 0.0, -0.544], [1.539, 3.079, -0.544], [1.539, 0.0, -0.544], [0.0, 0.0, 0.544], [0.0, 3.079, 0.544], [3.079, 0.0, 0.544], [3.079, 3.079, 0.544], [0.0, 1.539, 1.633], [0.0, 4.618, 1.633], [3.079, 1.539, 1.633], [3.079, 4.618, 1.633], [1.539, 4.618, 2.721], [1.539, 1.539, 2.721], [4.618, 4.618, 2.721], [4.618, 1.539, 2.721], [1.539, 0.0, 3.81], [1.539, 3.079, 3.81], [4.618, 0.0, 3.81], [4.618, 3.079, 3.81], [3.079, 3.076, 4.903], [3.079, -0.003, 4.905], [6.158, 3.076, 4.903], [6.158, -0.002, 4.903], [3.084, 1.539, 5.996], [3.082, 4.614, 5.998], [6.16, 4.616, 5.994], [6.157, 1.537, 5.995], [4.622, 4.612, 7.091], [1.542, 1.53, 7.088], [1.541, 4.61, 7.09], [4.622, 1.53, 7.094], [1.539, -0.008, 8.183], [4.62, -0.009, 8.187], [4.615, 3.072, 8.184], [1.544, 3.069, 8.18], [6.16, 6.152, 9.28], [3.079, 3.071, 9.282], [3.079, 6.15, 9.278], [0.002, 3.074, 9.274], [3.08, 4.612, 10.364], [3.08, 1.53, 10.365], [6.157, 4.61, 10.362], [6.159, 1.537, 10.361], [1.54, 4.618, 11.47], [4.62, 1.54, 11.47], [4.62, 4.618, 11.47], [1.54, 1.54, 11.47], [4.624, 6.158, 13.456], [1.546, 3.078, 13.456], [4.624, 3.079, 13.456], [1.545, 6.157, 13.456], [3.085, 1.537, 13.978], [6.164, 1.541, 13.978], [6.164, 4.62, 13.977], [3.086, 4.616, 13.977], [4.626, 1.54, 14.91], [1.547, 1.539, 14.91], [4.627, 4.619, 14.909], [1.548, 4.617, 14.909], [6.158, 6.178, 15.769], [3.081, -0.019, 15.769], [6.16, 3.098, 15.77], [3.08, 3.059, 15.77], [1.55, 4.614, 16.63], [1.548, 1.536, 16.631], [4.628, 4.621, 16.63], [4.627, 1.542, 16.631], [6.169, 4.62, 17.46], [6.168, 1.541, 17.462], [3.091, 4.616, 17.46], [3.089, 1.537, 17.462], [4.624, 3.083, 18.319], [4.624, 6.157, 18.317], [1.546, 3.073, 18.322], [1.546, 6.154, 18.316], [6.172, 4.617, 19.18], [6.17, 1.535, 19.181], [3.094, 4.622, 19.18], [3.091, 1.539, 19.181], [4.636, 4.621, 20.014], [4.633, 1.538, 20.015], [1.558, 4.618, 20.014], [1.555, 1.535, 20.015], [3.104, 3.082, 20.881], [3.1, 6.155, 20.886], [6.18, 3.073, 20.884], [6.182, 6.158, 20.882], [4.641, 4.616, 21.728], [4.636, 1.536, 21.729], [1.562, 4.622, 21.728], [1.558, 1.539, 21.73], [3.104, 4.621, 22.559], [3.099, 1.541, 22.56], [6.183, 4.616, 22.559], [6.177, 1.535, 22.559]]}}], "notes_on_the_results": {"notes": ["the relaxation of cell 1 stopped before it had settled, so those values aren't a fully relaxed interface's", "the search could add or remove atoms at the chemical potentials given, as if from a reservoir, and the interface energy includes what that gained; had the two crystals been their only source, with pure elements left over, the same cells would give 2.65 J/m², or less if those elements reacted in turn"]}, "run_times": ["structure search with the learned potential PET-MAD, 2 runs (148 to 184 atoms): 948 to 1,095 s each on 16 vCPUs (AMD EPYC).", "r²SCAN relaxation in our DFT code (148 atoms): 7,122 s on 16 vCPUs (Intel Xeon).", "r²SCAN single point in our DFT code (148 atoms): 2,189 s on 16 vCPUs (AMD EPYC)."]}